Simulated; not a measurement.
{"formula": "AgNiGaF6", "space_group": "P-31c", "property": "infrared spectrum", "method": {"name": "r²SCAN+U (U = 2.4 eV on Ni), from the harmonic vibrations at Γ and the Born charges, with those charges from Berry phases, and with the electronic permittivity in HSE06", "program": "dft", "known_error": "In our tests of r²SCAN on 200 measured infrared and Raman lines of 41 crystals, half of the frequencies were within 1.6% and nine in ten within 7%, soft ones worst, but no intensity was compared with a measurement; none of those tests was on a magnet."}, "notes": ["In our tests HSE06's electronic permittivity was 5% below the measured one in MnO, and 7 to 25% below PBEsol+U's in four oxides.", "By symmetry, the optical modes are 3A1g + 8Eg, seen in Raman spectra alone; 5A2u + 9Eu, seen in infrared spectra alone; and 4A1u + 5A2g, seen in neither.", "Only a few kinds of bond are examined in naming a mode's motion, so it may also stretch others.", "The lines are at their harmonic, transverse frequencies. Stability away from Γ wasn't calculated. Intensities are areas, averaged over directions and for a mole of the formula as it's written. A relative one has the largest as 100, and is null where symmetry forbids the line. Brackets give the direction of the field that is absorbed. Only the main shares of the kinetic energy are given.", "The remaining notes are on the crystal's structure and ground state.", "In our tests on five chlorides and bromides, the gap in r²SCAN with a U was up to 1.5 eV too narrow. We have tested no fluoride, whose gap may be several eV too narrow.", "r²SCAN+U can choose the wrong magnetic order, or give one to a crystal that really has none."], "caution": "The crystal's structure or ground state is in some doubt; see the notes after the results.", "values": {"infrared_active_lines": 14, "strongest_line_cm-1": 386, "its_intensity_km_per_mol": 842, "total_intensity_km_per_mol": 1787, "highest_polar_longitudinal_frequency_cm-1": 540, "lines": [{"frequency_cm-1": 47, "symmetry": "Eg", "relative_intensity": null, "raman_active": true, "kinetic_energy": "F 48%, Ga 28%, Ni 24%"}, {"frequency_cm-1": 72, "symmetry": "Eu (⊥ c)", "relative_intensity": 0, "raman_active": false, "kinetic_energy": "Ag 98%"}, {"frequency_cm-1": 72, "symmetry": "A2g", "relative_intensity": null, "raman_active": false, "kinetic_energy": "F 54%, Ga 27%, Ni 19%"}, {"frequency_cm-1": 88, "symmetry": "A2u (∥ c)", "relative_intensity": 4, "raman_active": false, "kinetic_energy": "Ag 54%, F 40%"}, {"frequency_cm-1": 92, "symmetry": "Eu (⊥ c)", "relative_intensity": 6, "raman_active": false, "kinetic_energy": "Ag 69%, F 16%"}, {"frequency_cm-1": 110, "symmetry": "A1u", "relative_intensity": null, "raman_active": false, "kinetic_energy": "Ag 98%"}, {"frequency_cm-1": 135, "symmetry": "Eu (⊥ c)", "relative_intensity": 0, "raman_active": false, "kinetic_energy": "F 97%"}, {"frequency_cm-1": 141, "symmetry": "Eg", "relative_intensity": null, "raman_active": true, "kinetic_energy": "F 98%"}, {"frequency_cm-1": 148, "symmetry": "A2g", "relative_intensity": null, "raman_active": false, "kinetic_energy": "Ni 57%, Ga 23%, F 20%"}, {"frequency_cm-1": 152, "symmetry": "A2u (∥ c)", "relative_intensity": 0, "raman_active": false, "kinetic_energy": "Ni 54%, Ga 25%, F 19%"}, {"frequency_cm-1": 201, "symmetry": "A2g", "relative_intensity": null, "raman_active": false, "kinetic_energy": "F 76%, Ga 24%"}, {"frequency_cm-1": 201, "symmetry": "A2u (∥ c)", "relative_intensity": 0, "raman_active": false, "kinetic_energy": "F 64%, Ga 23%"}, {"frequency_cm-1": 209, "symmetry": "A1u", "relative_intensity": null, "raman_active": false, "kinetic_energy": "F 99%"}, {"frequency_cm-1": 214, "symmetry": "A1g", "relative_intensity": null, "raman_active": true, "kinetic_energy": "F 100%"}, {"frequency_cm-1": 218, "symmetry": "Eu (⊥ c)", "relative_intensity": 16, "raman_active": false, "kinetic_energy": "F 85%"}, {"frequency_cm-1": 223, "symmetry": "Eg", "relative_intensity": null, "raman_active": true, "kinetic_energy": "F 86%"}, {"frequency_cm-1": 274, "symmetry": "Eu (⊥ c)", "relative_intensity": 1, "raman_active": false, "kinetic_energy": "Ga 42%, Ni 39%, F 18%"}, {"frequency_cm-1": 274, "symmetry": "Eg", "relative_intensity": null, "raman_active": true, "kinetic_energy": "Ga 41%, Ni 39%, F 19%"}, {"frequency_cm-1": 313, "symmetry": "Eg", "relative_intensity": null, "raman_active": true, "kinetic_energy": "F 94%", "motion": "stretches Ni–F"}, {"frequency_cm-1": 319, "symmetry": "Eu (⊥ c)", "relative_intensity": 11, "raman_active": false, "kinetic_energy": "F 94%", "motion": "stretches Ni–F"}, {"frequency_cm-1": 357, "symmetry": "Eg", "relative_intensity": null, "raman_active": true, "kinetic_energy": "F 99%", "motion": "stretches Ga–F"}, {"frequency_cm-1": 367, "symmetry": "Eu (⊥ c)", "relative_intensity": 0, "raman_active": false, "kinetic_energy": "F 99%", "motion": "stretches Ga–F"}, {"frequency_cm-1": 385, "symmetry": "Eg", "relative_intensity": null, "raman_active": true, "kinetic_energy": "F 74%, Ni 19%", "motion": "stretches Ni–F"}, {"frequency_cm-1": 386, "symmetry": "Eu (⊥ c)", "relative_intensity": 100, "raman_active": false, "kinetic_energy": "F 74%, Ni 18%", "motion": "stretches Ni–F"}, {"frequency_cm-1": 393, "symmetry": "A2u (∥ c)", "relative_intensity": 22, "raman_active": false, "kinetic_energy": "F 71%, Ni 25%", "motion": "stretches Ni–F"}, {"frequency_cm-1": 412, "symmetry": "A2g", "relative_intensity": null, "raman_active": false, "kinetic_energy": "F 84%, Ni 16%", "motion": "stretches Ni–F"}, {"frequency_cm-1": 441, "symmetry": "A1g", "relative_intensity": null, "raman_active": true, "kinetic_energy": "F 100%", "motion": "stretches Ni–F"}, {"frequency_cm-1": 442, "symmetry": "A1u", "relative_intensity": null, "raman_active": false, "kinetic_energy": "F 100%", "motion": "stretches Ni–F"}, {"frequency_cm-1": 461, "symmetry": "A2u (∥ c)", "relative_intensity": 30, "raman_active": false, "kinetic_energy": "F 74%, Ga 25%", "motion": "stretches Ga–F"}, {"frequency_cm-1": 485, "symmetry": "Eg", "relative_intensity": null, "raman_active": true, "kinetic_energy": "F 81%, Ga 17%", "motion": "stretches Ga–F"}, {"frequency_cm-1": 492, "symmetry": "Eu (⊥ c)", "relative_intensity": 22, "raman_active": false, "kinetic_energy": "F 83%, Ga 16%", "motion": "stretches Ga–F"}, {"frequency_cm-1": 520, "symmetry": "A1u", "relative_intensity": null, "raman_active": false, "kinetic_energy": "F 100%", "motion": "stretches Ga–F"}, {"frequency_cm-1": 521, "symmetry": "A1g", "relative_intensity": null, "raman_active": true, "kinetic_energy": "F 100%", "motion": "stretches Ga–F"}, {"frequency_cm-1": 527, "symmetry": "A2g", "relative_intensity": null, "raman_active": false, "kinetic_energy": "F 65%, Ga 26%", "motion": "stretches Ga–F"}]}, "structure": {"cell": {"a": 5.203, "c": 10.364}, "sites": [["Ag", "2b", 0, 0, 0], ["Ni", "2c", "1/3", "2/3", 0.25], ["Ga", "2d", "2/3", "1/3", 0.25], ["F", "12i", 0.0159, 0.3779, 0.6484]], "relaxed_in": "r²SCAN+U (U = 2.4 eV on Ni)", "starting_structure": "a calculated one from the Alexandria database"}, "ground_state": {"method": "r²SCAN+U", "program": "dft", "energy_above_hull_meV_per_atom": 24, "magnetic_order": "ferromagnetic", "kind_of_order_is_decided_in_this_method": false}, "notes_on_the_results": {"notes": ["The Born charges, as means over directions and each element's atoms, are 1.39 for Ag, 2.03 for Ni, 2.99 for Ga and −1.07 for F. A line's dipole needn't follow from the mean Born charges, since their principal values run from −1.33 to −0.63 for F.", "The remaining notes are on the crystal's structure and ground state.", "The magnetic order is undecided, since the lowest states are too close to rank with confidence."]}, "run_times": {"this_property": ["r²SCAN+U finite-difference Γ-point phonons with their ground state (18 atoms, 75 k-points, spin-polarised): 2.5 min on 16 vCPUs (AMD EPYC).", "r²SCAN+U single point with Berry-phase polarisation (18 atoms, 108 k-points, spin-polarised): 22 s on 4 vCPUs (AMD EPYC).", "r²SCAN+U single point with Berry-phase polarisation, 9 runs (18 atoms, 108 k-points, spin-polarised): 31 to 38 s each on 16 vCPUs (AMD EPYC), summing to 5.0 min.", "HSE06 single point (18 atoms, 32 k-points, spin-polarised): 38 s on 16 vCPUs (AMD EPYC).", "HSE06 DFPT permittivity and Born charges with their ground state (18 atoms, 32 k-points, further k-points of its own for the field's response, spin-polarised): 4.1 min on 32 vCPUs (AMD EPYC).", "Together these used 4.4 vCPU-hours."]}}